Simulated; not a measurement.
{"formula": "CaSi2O5", "space_group": "P-1", "property": "point defect", "of": {"defect": "N on O's site", "site": ["O", "2i", 0.4779, 0.2761, 0.1231]}, "method": {"name": "HSE06 supercell at one k-point, with the atoms held where r²SCAN left them after a search in PBEsol, and corrected for its size", "program": "VASP 6.6.1, with our DFT code for the band gap and the permittivities, and pydefect 0.10.1 for the correction"}, "notes": ["Only the nearest neighbours are listed, so longer bonds may be left out.", "The remaining notes are on the crystal's structure and ground state.", "The measured crystal that matches it was made under high pressure, and may be only metastable at normal pressure.", "The gap in r²SCAN is typically 20 to 30% too narrow, by our tests."], "caution": "Some of these results are doubtful; see the notes after them.", "values": {"host_band_gap_eV": 6.94, "stable_charges": null, "transition_levels": [{"charges": "+3/0", "above_valence_band_eV": null, "below_conduction_band_eV": null}, {"charges": "0/-1", "above_valence_band_eV": 1.91, "below_conduction_band_eV": 5.03}]}, "structure": {"cell": {"a": 6.52, "b": 7.243, "c": 7.55, "alpha": 69.52, "beta": 81.62, "gamma": 84.79}, "sites": [["Ca", "2i", 0.113, 0.5291, 0.2134], ["Ca", "2i", 0.318, 0.9587, 0.3202], ["Si", "1a", 0, 0, 0], ["Si", "1h", 0.5, 0.5, 0.5], ["Si", "2i", 0.1581, 0.1841, 0.5785], ["Si", "2i", 0.3, 0.7468, 0.778], ["Si", "2i", 0.3739, 0.3015, 0.93], ["O", "2i", 0.025, 0.8477, 0.2417], ["O", "2i", 0.0696, 0.199, 0.387], ["O", "2i", 0.1204, 0.8054, 0.9339], ["O", "2i", 0.2167, 0.496, 0.9002], ["O", "2i", 0.2496, 0.3998, 0.5386], ["O", "2i", 0.2537, 0.1002, 0.9853], ["O", "2i", 0.3263, 0.9985, 0.6338], ["O", "2i", 0.3846, 0.6893, 0.5809], ["O", "2i", 0.4499, 0.6573, 0.2554], ["O", "2i", 0.4779, 0.2761, 0.1231]], "relaxed_in": "r²SCAN", "starting_structure": "a measured one from the Crystallography Open Database"}, "ground_state": {"method": "r²SCAN", "program": "our DFT code", "energy_above_hull_meV_per_atom": 62, "magnetic_order": "none"}, "notes_on_the_results": {"notes": ["Charges from +3 to −1 were calculated, in a supercell of 128 atoms whose images lie 10.4 Å apart. There, at one mean-value k-point, away from Γ, VASP relaxed 18 defect structures with PBEsol, and then, with r²SCAN, the best at each charge that the defect held. A relaxation stops, often at its first step in the second functional, once it is predicted to gain under 4 meV more in the first or 8 meV in the second, and that gain is counted. One that runs out of steps may have up to 50 meV left. The size correction (after Kumagai and Oba) uses a static permittivity of 8.5 to 10.2 by axis. Of three sites it is on the one that is lowest at a charge of −1, by 0.41 and 1.23 eV in PBEsol. Its other charges were started only there, and on another site its levels may differ. Of the ten sites that O has, only three were calculated.", "VASP then ran HSE06 on five of the defect's structures and on the perfect cell, with the atoms held. Those are the states that were stable in r²SCAN or might become so, and the hybrid hasn't tested any other charge. The valence-band top is the perfect cell's highest level, moved by r²SCAN's step from its k-point to the true top, and the gap of 6.9 eV is HSE06's by our DFT code.", "The study in r²SCAN has these doubts. The closed shell at a charge of +1 came out unstable beside a stable open one, from whose structure it wasn't started. So a lower form or spin of it may have been missed, and its energy and levels aren't settled. The hybrid ran only on its structures, so a level beside a charge of +1 isn't settled here either.", "As the Fermi level rises through the gap, the defect's charge seems to go from +3 to 0, then −1. (+3/0) isn't settled, and came out 1.35 eV above the valence-band top and 5.59 eV below the conduction-band bottom. It takes more than one electron at once (negative U), and there the charge +2 lies 0.13 eV higher and +1 lies 0.35 eV higher. (0/−1) lies 1.91 eV above the valence-band top and 5.03 eV below the conduction-band bottom.", "Counting from the valence-band top, the study from r²SCAN's energies, in the same gap, has (+3/0) at 1.21 eV; (0/−1) at 2.02 eV. Not all of that study's levels are settled.", "At a charge of −1, it has 2 Si at 1.65 to 1.68 Å and 1 Ca at 2.43 Å, where O had 2 Si at 1.64 to 1.69 Å and 1 Ca at 2.49 Å. At a charge of 0, with one unpaired electron and 74% of the atoms' spin on one N, it has 2 Si at 1.70 to 1.73 Å and 1 Ca at 2.48 Å, where O had 2 Si at 1.64 to 1.69 Å and 1 Ca at 2.49 Å. At a charge of +3, it has 1 O at 1.24 Å, where O had 2 Si at 1.64 to 1.69 Å and 1 Ca at 2.49 Å (of which 1 Ca is now 3.02 Å away and 2 Si are now 1.95 to 2.24 Å away), and lies 0.4 Å off the site, and one O atom has moved 1.6 Å towards the defect's site.", "At a charge of +3, HSE06 leaves a force of 1.3 eV/Å, net of any in the perfect cell, on an atom, so that state might gain up to some tenths of an eV by relaxing.", "HSE06 often makes so wide a gap too narrow, by a few tenths of an eV or, in the widest, by over 2 eV, so levels may lie further from one edge or both than is given, and one just inside the true gap may be missed.", "Another form of this crystal is 1 meV per atom lower, so this one may be unstable to a distortion that this supercell can't hold."], "on_the_method": {"known_error": "Only two deep acceptors' levels were checked, which were 0.06 and 0.13 eV deeper than measured."}}, "run_times": {"this_property": ["Our DFT code, r²SCAN single point (32 atoms, 36 k-points): 7 s on 16 vCPUs (AMD EPYC).", "Our DFT code, HSE06 single point with band energies (32 atoms, 18 k-points, bands at 2 k-points): 1.8 min on 16 vCPUs (AMD EPYC).", "Our DFT code, r²SCAN single point with band energies (32 atoms, 60 k-points, bands at 4 k-points): 11 s on 16 vCPUs (AMD EPYC).", "Our DFT code, r²SCAN DFPT Γ-point phonons, permittivity and Born charges with their ground state (32 atoms, 36 k-points, further k-points of its own for the field's response): 86 s on 16 vCPUs (AMD EPYC).", "pydefect, finite-size charge corrections, 23 runs: 2 to 3 s each on 4 vCPUs (AMD EPYC), summing to 61 s.", "Its runs, timed or not, include those on the perfect crystal, and the semilocal search for the defect's structures."]}}